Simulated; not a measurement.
{"material": "amorphous Sn₀.₈Al₀.₂O₁.₉ on Si₃Ge", "family": "amorphous insulators on silicon, germanium and other cubic channels", "design": {"channel": "Si3Ge", "host": "Sn", "guest": "Al", "share": 0.2, "nitrogen": 0}, "what": "one periodic stack of amorphous Sn₀.₈Al₀.₂O₁.₉ and Si₃Ge(001), with two interfaces", "formula": "Al8Sn32Ge24O92Si64", "method": "A stack is periodic, with two abrupt interfaces on Si₃Ge(001), and has no native oxide, interlayer, hydrogen or fixed charge. The insulator has just enough extra anions to take the electrons of the faces' cut bonds. The channel is an unstrained, ordered cell of eight atoms, and not a random alloy. The insulator was melted and quenched between the faces by the learned potential PET-MAD, with every mass set to 25 u, under restraints that keep the channel whole, its back bonds free of anions, the anions apart and the film unpolarised. Then r²SCAN relaxed it for up to about eight steps at one k-point, with the channel's inner planes held, and lined up the two sides by the potentials at their atoms. The insulator's edges are medians over 6 cells of the glass alone, which PET-MAD quenched and r²SCAN relaxed. They are from PBE0 with 1/ε∞ of exact exchange, in one snapshot of PET-MAD's zero-point and 300 K vibrations. The channel's edges are HSE06's at r²SCAN's lattice, with the valence edge raised as spin–orbit coupling raises r²SCAN's. The code is our DFT code, but for the channel's lattice and spin–orbit shift and the glass's ε∞, which are VASP's.", "check_against_measurements": {"summary": "This method failed its check, against internal photoemission from one group on 12 channels and photoemission from seven groups on silicon. Between channels, a change in the insulator's conduction edge over the channel's valence edge was 0.68 eV off (root mean square), where 0.5 was allowed and predicting no change gives 0.70. A change of insulator was 0.69 eV off for electrons, against 0.64, and 0.87 for holes, against 0.92. Without silica, both were about twice as far off as predicting no change. Against internal photoemission, the conduction edges of insulators other than silica lay 0.5 eV too low on silicon, on average, and 0.5 eV too high on germanium. Barriers for holes were 0.7 eV too high on average, and Al₂O₃'s and HfO₂'s on silicon 0.9 to 2.3 eV too high. Nine of the alloy channels weren't compared, SiGe among them. The channel's gap, which the barrier for electrons subtracts, is unchecked, as are the density, the permittivity and the bonds.", "properties": {}}, "caveats": ["The potential feels no long-range field, and it sets where the ions near the interface end up, and so the interface's dipole. Melting eight pairs again in r²SCAN moved their mean barriers by up to 0.7 eV, and the standard errors leave that out.", "A stack has a gap if r²SCAN gives it over 0.3 eV at its one k-point. The others are averaged in, and the mean is unsound if they are the majority.", "By our own rule, a cell is partly crystallised if its cations' strongest Bragg peak is over half a perfect crystal's. Glassy ones have 0.15 to 0.4 of it, and some lie between.", "The hybrid's gaps of these glasses can miss those of real films by about 2 eV either way. Silica's is 9.9 eV against a measured 8.9 (Afanas'ev and Stesmans, 2000)."], "this_stack": {"electron_barrier_ev": null, "hole_barrier_ev": null, "r2scan_gap_at_one_k_point_ev": 0.072}, "mean_of_all_stacks": {"electron_barrier_ev": null, "hole_barrier_ev": null, "percent_with_a_gap": 30.0}, "partly_crystallised": false, "strongest_bragg_peak_of_the_cations": 0.359, "mean_atom_of_the_channel_faces": {"bonds_to_insulator_anions": 2.188, "bonds_to_insulator_cations": 0.0, "bonds_along_the_face": 0.0, "share_with_under_four_bonds": 0.0}, "largest_force_left_ev_angstrom": 0.154, "quench_ps": 14.1, "structure_from_learned_potential": {"lattice_angstrom": [[10.99, 0.0, 0.0], [0.0, 10.99, 0.0], [0.0, 0.0, 30.657]], "sites_fractional": [["Si", 0.978, 0.9942, 0.447], ["Si", 0.314, 0.2587, 0.4676], ["Si", 0.0102, 0.5328, 0.4486], ["Si", 0.2331, 0.7194, 0.4466], ["Si", 0.5173, 0.0205, 0.4448], ["Si", 0.7184, 0.2267, 0.4479], ["Si", 0.4814, 0.4936, 0.4508], ["Si", 0.7839, 0.7753, 0.4538], ["Ge", 0.1071, 0.3737, 0.4084], ["Si", 0.3791, 0.1387, 0.4048], ["Ge", 0.1267, 0.8778, 0.407], ["Si", 0.3743, 0.6211, 0.4014], ["Ge", 0.6175, 0.3766, 0.4052], ["Si", 0.8643, 0.1254, 0.4025], ["Ge", 0.6274, 0.868, 0.4069], ["Si", 0.8755, 0.636, 0.4034], ["Si", 0.9945, 0.2442, 0.3595], ["Ge", 0.2523, 0.0053, 0.361], ["Si", 0.0028, 0.7551, 0.3587], ["Ge", 0.2489, 0.492, 0.3593], ["Si", 0.4999, 0.2537, 0.3576], ["Ge", 0.7468, 0.9952, 0.3578], ["Si", 0.5001, 0.7483, 0.3596], ["Ge", 0.7499, 0.5021, 0.3605], ["Si", 0.1236, 0.1264, 0.3137], ["Si", 0.3764, 0.3736, 0.3137], ["Si", 0.1236, 0.6264, 0.3137], ["Si", 0.3764, 0.8736, 0.3137], ["Si", 0.6236, 0.1264, 0.3137], ["Si", 0.8764, 0.3736, 0.3137], ["Si", 0.6236, 0.6264, 0.3137], ["Si", 0.8764, 0.8736, 0.3137], ["Si", 0.9986, 0.0014, 0.2699], ["Si", 0.2514, 0.2486, 0.2699], ["Si", 0.9986, 0.5014, 0.2699], ["Si", 0.2514, 0.7486, 0.2699], ["Si", 0.4986, 0.0014, 0.2699], ["Si", 0.7514, 0.2486, 0.2699], ["Si", 0.4986, 0.5014, 0.2699], ["Si", 0.7514, 0.7486, 0.2699], ["Ge", 0.1236, 0.3736, 0.225], ["Si", 0.3764, 0.1264, 0.225], ["Ge", 0.1236, 0.8736, 0.225], ["Si", 0.3764, 0.6264, 0.225], ["Ge", 0.6236, 0.3736, 0.225], ["Si", 0.8764, 0.1264, 0.225], ["Ge", 0.6236, 0.8736, 0.225], ["Si", 0.8764, 0.6264, 0.225], ["Si", 0.9986, 0.2486, 0.1792], ["Ge", 0.2514, 0.0014, 0.1792], ["Si", 0.9986, 0.7486, 0.1792], ["Ge", 0.2514, 0.5014, 0.1792], ["Si", 0.4986, 0.2486, 0.1792], ["Ge", 0.7514, 0.0014, 0.1792], ["Si", 0.4986, 0.7486, 0.1792], ["Ge", 0.7514, 0.5014, 0.1792], ["Si", 0.1236, 0.1264, 0.1344], ["Si", 0.3764, 0.3736, 0.1344], ["Si", 0.1236, 0.6264, 0.1344], ["Si", 0.3764, 0.8736, 0.1344], ["Si", 0.6236, 0.1264, 0.1344], ["Si", 0.8764, 0.3736, 0.1344], ["Si", 0.6236, 0.6264, 0.1344], ["Si", 0.8764, 0.8736, 0.1344], ["Si", 0.0024, 0.9965, 0.0897], ["Si", 0.2501, 0.2508, 0.0912], ["Si", 0.0048, 0.4977, 0.0871], ["Si", 0.2481, 0.7515, 0.0891], ["Si", 0.4956, 0.0024, 0.0888], ["Si", 0.7466, 0.2493, 0.0899], ["Si", 0.5061, 0.4947, 0.0916], ["Si", 0.7554, 0.7415, 0.0902], ["Ge", 0.1142, 0.3511, 0.0417], ["Si", 0.3762, 0.1383, 0.0448], ["Ge", 0.1152, 0.8671, 0.0398], ["Si", 0.3814, 0.6212, 0.0518], ["Ge", 0.6107, 0.3597, 0.0413], ["Si", 0.8697, 0.1188, 0.0488], ["Ge", 0.6158, 0.8575, 0.0493], ["Si", 0.8779, 0.623, 0.0411], ["Si", 0.9545, 0.2163, 0.989], ["Ge", 0.2192, 0.0338, 0.9992], ["Si", 0.9609, 0.7696, 0.9907], ["Ge", 0.2703, 0.4824, 0.0064], ["Si", 0.4862, 0.3013, 0.9744], ["Ge", 0.7503, 0.9774, 0.0054], ["Si", 0.5, 0.7306, 0.0019], ["Ge", 0.7757, 0.4658, 0.9931], ["O", 0.8726, 0.3873, 0.8051], ["O", 0.1614, 0.283, 0.4651], ["O", 0.3175, 0.8176, 0.6569], ["O", 0.4744, 0.0007, 0.5651], ["Sn", 0.1574, 0.3797, 0.8689], ["O", 0.6178, 0.1227, 0.4607], ["Al", 0.0485, 0.0021, 0.7448], ["O", 0.053, 0.7228, 0.6323], ["O", 0.3103, 0.7349, 0.576], ["O", 0.7593, 0.5073, 0.9337], ["Sn", 0.3647, 0.631, 0.8611], ["O", 0.3628, 0.5191, 0.81], ["O", 0.7542, 0.4985, 0.5508], ["O", 0.1507, 0.1682, 0.5738], ["O", 0.786, 0.9544, 0.6729], ["O", 0.7676, 0.2801, 0.8719], ["O", 0.3125, 0.7404, 0.4886], ["O", 0.5879, 0.6421, 0.9737], ["O", 0.1181, 0.6506, 0.7599], ["Al", 0.4692, 0.6459, 0.736], ["O", 0.8287, 0.869, 0.8078], ["O", 0.4645, 0.7304, 0.9007], ["O", 0.4346, 0.9544, 0.4796], ["O", 0.4205, 0.292, 0.7707], ["O", 0.4131, 0.1858, 0.9563], ["O", 0.5399, 0.1914, 0.8692], ["O", 0.8635, 0.8781, 0.9803], ["O", 0.6641, 0.0493, 0.9648], ["Sn", 0.3393, 0.1364, 0.8995], ["O", 0.6976, 0.1042, 0.7914], ["Sn", 0.0319, 0.4142, 0.6605], ["O", 0.3248, 0.5296, 0.6314], ["Al", 0.664, 0.8181, 0.678], ["O", 0.0942, 0.9164, 0.7914], ["O", 0.1285, 0.3963, 0.8072], ["Sn", 0.7665, 0.0296, 0.7338], ["O", 0.8056, 0.8302, 0.5979], ["O", 0.6593, 0.8757, 0.7343], ["O", 0.7789, 0.7015, 0.6714], ["O", 0.197, 0.0492, 0.867], ["O", 0.4151, 0.7877, 0.7476], ["Sn", 0.2164, 0.5041, 0.7674], ["O", 0.5077, 0.5048, 0.8754], ["O", 0.3661, 0.5293, 0.7253], ["O", 0.615, 0.3074, 0.9483], ["O", 0.9203, 0.1009, 0.7596], ["O", 0.7641, 0.4015, 0.6364], ["Sn", 0.3178, 0.4037, 0.6759], ["O", 0.5598, 0.7855, 0.5489], ["Sn", 0.923, 0.8339, 0.6523], ["Sn", 0.0466, 0.1169, 0.9047], ["Sn", 0.0602, 0.2157, 0.5217], ["O", 0.7732, 0.7294, 0.505], ["O", 0.0799, 0.123, 0.9783], ["Al", 0.3695, 0.8636, 0.9253], ["O", 0.953, 0.221, 0.6561], ["O", 0.4402, 0.9793, 0.8908], ["Sn", 0.6995, 0.1675, 0.9181], ["O", 0.0465, 0.9644, 0.6245], ["Sn", 0.5642, 0.3034, 0.7324], ["O", 0.2674, 0.9977, 0.9458], ["Sn", 0.1397, 0.825, 0.5873], ["Sn", 0.4119, 0.6856, 0.6292], ["Sn", 0.773, 0.2249, 0.6449], ["Sn", 0.989, 0.7576, 0.779], ["Sn", 0.8453, 0.2047, 0.8143], ["O", 0.9996, 0.9442, 0.8943], ["O", 0.3361, 0.1979, 0.5143], ["Al", 0.1421, 0.6487, 0.9268], ["O", 0.7725, 0.2937, 0.4891], ["Sn", 0.8513, 0.8597, 0.8742], ["O", 0.2998, 0.0804, 0.633], ["Sn", 0.3951, 0.8478, 0.5307], ["Sn", 0.7394, 0.4987, 0.7823], ["Sn", 0.3918, 0.9679, 0.684], ["Sn", 0.8471, 0.4436, 0.8776], ["Sn", 0.6887, 0.7693, 0.7863], ["O", 0.5492, 0.672, 0.6853], ["O", 0.681, 0.4527, 0.7191], ["O", 0.168, 0.249, 0.9151], ["O", 0.1434, 0.0658, 0.707], ["O", 0.9396, 0.3045, 0.554], ["O", 0.5902, 0.6198, 0.7751], ["O", 0.831, 0.6561, 0.7675], ["O", 0.1236, 0.6231, 0.458], ["O", 0.3974, 0.4189, 0.9746], ["O", 0.9535, 0.4728, 0.4906], ["O", 0.8844, 0.8843, 0.4608], ["Al", 0.8591, 0.8478, 0.5424], ["O", 0.0131, 0.8177, 0.5417], ["O", 0.6758, 0.1297, 0.6065], ["O", 0.2169, 0.5528, 0.886], ["O", 0.1648, 0.4132, 0.7139], ["O", 0.4143, 0.8278, 0.9782], ["O", 0.575, 0.5992, 0.6061], ["O", 0.5441, 0.5639, 0.4906], ["O", 0.7305, 0.7675, 0.904], ["O", 0.7353, 0.023, 0.8744], ["O", 0.2003, 0.5899, 0.9738], ["O", 0.8973, 0.3557, 0.9858], ["Sn", 0.5672, 0.0268, 0.8403], ["O", 0.2263, 0.7838, 0.9079], ["Sn", 0.1198, 0.1253, 0.6461], ["O", 0.0036, 0.7126, 0.945], ["Sn", 0.6508, 0.9572, 0.585], ["O", 0.0112, 0.4577, 0.8978], ["O", 0.5625, 0.8405, 0.8241], ["O", 0.4295, 0.0215, 0.7986], ["O", 0.9626, 0.8691, 0.7235], ["O", 0.3019, 0.7863, 0.828], ["Sn", 0.3206, 0.0971, 0.5687], ["Al", 0.4115, 0.8653, 0.7955], ["Al", 0.8443, 0.3991, 0.5229], ["O", 0.5659, 0.8789, 0.6383], ["O", 0.7415, 0.5656, 0.8475], ["O", 0.1838, 0.3034, 0.6437], ["O", 0.3296, 0.2983, 0.8636], ["O", 0.4791, 0.3234, 0.6758], ["O", 0.0065, 0.7509, 0.8472], ["O", 0.9941, 0.1952, 0.8491], ["Sn", 0.6233, 0.6241, 0.9088], ["O", 0.3799, 0.3913, 0.4657], ["O", 0.6332, 0.3541, 0.7955], ["Sn", 0.6395, 0.6256, 0.5418], ["O", 0.8914, 0.1655, 0.941], ["Sn", 0.1507, 0.8747, 0.8546], ["O", 0.0249, 0.0675, 0.4893], ["Sn", 0.4733, 0.3563, 0.8305], ["Sn", 0.6808, 0.5464, 0.6592], ["O", 0.7572, 0.9694, 0.5333], ["O", 0.6963, 0.1869, 0.7062], ["O", 0.2402, 0.9439, 0.5475]]}, "structure_after_r2scan": {"lattice_angstrom": [[10.99, 0.0, 0.0], [0.0, 10.99, 0.0], [0.0, 0.0, 30.657]], "sites_fractional": [["Si", 0.9811, 0.992, 0.4483], ["Si", 0.3186, 0.2586, 0.4756], ["Si", 0.0192, 0.5237, 0.4496], ["Si", 0.2334, 0.7173, 0.4473], ["Si", 0.5189, 0.0227, 0.4465], ["Si", 0.721, 0.2266, 0.449], ["Si", 0.4834, 0.4904, 0.4514], ["Si", 0.791, 0.7709, 0.4544], ["Ge", 0.1106, 0.3825, 0.401], ["Si", 0.3755, 0.1419, 0.4077], ["Ge", 0.129, 0.8771, 0.4079], ["Si", 0.3767, 0.6211, 0.4027], ["Ge", 0.6197, 0.3753, 0.4056], ["Si", 0.8686, 0.1261, 0.4042], ["Ge", 0.6291, 0.867, 0.4086], ["Si", 0.8809, 0.6291, 0.4038], ["Si", 0.9945, 0.2441, 0.3587], ["Ge", 0.2538, 0.0064, 0.3615], ["Si", 0.0038, 0.7545, 0.3592], ["Ge", 0.2532, 0.4979, 0.3576], ["Si", 0.4981, 0.2534, 0.3587], ["Ge", 0.7489, 0.9964, 0.3589], ["Si", 0.5012, 0.7485, 0.3599], ["Ge", 0.7506, 0.5014, 0.3601], ["Si", 0.1236, 0.1264, 0.3137], ["Si", 0.3764, 0.3736, 0.3137], ["Si", 0.1236, 0.6264, 0.3137], ["Si", 0.3764, 0.8736, 0.3137], ["Si", 0.6236, 0.1264, 0.3137], ["Si", 0.8764, 0.3736, 0.3137], ["Si", 0.6236, 0.6264, 0.3137], ["Si", 0.8764, 0.8736, 0.3137], ["Si", 0.9986, 0.0014, 0.2699], ["Si", 0.2514, 0.2486, 0.2699], ["Si", 0.9986, 0.5014, 0.2699], ["Si", 0.2514, 0.7486, 0.2699], ["Si", 0.4986, 0.0014, 0.2699], ["Si", 0.7514, 0.2486, 0.2699], ["Si", 0.4986, 0.5014, 0.2699], ["Si", 0.7514, 0.7486, 0.2699], ["Ge", 0.1236, 0.3736, 0.225], ["Si", 0.3764, 0.1264, 0.225], ["Ge", 0.1236, 0.8736, 0.225], ["Si", 0.3764, 0.6264, 0.225], ["Ge", 0.6236, 0.3736, 0.225], ["Si", 0.8764, 0.1264, 0.225], ["Ge", 0.6236, 0.8736, 0.225], ["Si", 0.8764, 0.6264, 0.225], ["Si", 0.9986, 0.2486, 0.1792], ["Ge", 0.2514, 0.0014, 0.1792], ["Si", 0.9986, 0.7486, 0.1792], ["Ge", 0.2514, 0.5014, 0.1792], ["Si", 0.4986, 0.2486, 0.1792], ["Ge", 0.7514, 0.0014, 0.1792], ["Si", 0.4986, 0.7486, 0.1792], ["Ge", 0.7514, 0.5014, 0.1792], ["Si", 0.1236, 0.1264, 0.1344], ["Si", 0.3764, 0.3736, 0.1344], ["Si", 0.1236, 0.6264, 0.1344], ["Si", 0.3764, 0.8736, 0.1344], ["Si", 0.6236, 0.1264, 0.1344], ["Si", 0.8764, 0.3736, 0.1344], ["Si", 0.6236, 0.6264, 0.1344], ["Si", 0.8764, 0.8736, 0.1344], ["Si", 0.0009, 0.9983, 0.0899], ["Si", 0.2466, 0.2573, 0.0897], ["Si", 0.0049, 0.4989, 0.0865], ["Si", 0.2459, 0.7524, 0.0897], ["Si", 0.4988, 0.0034, 0.0901], ["Si", 0.7459, 0.2491, 0.0895], ["Si", 0.5054, 0.4961, 0.0922], ["Si", 0.7538, 0.745, 0.0909], ["Ge", 0.1174, 0.3595, 0.0374], ["Si", 0.3614, 0.1237, 0.0478], ["Ge", 0.1104, 0.865, 0.04], ["Si", 0.3819, 0.6249, 0.0533], ["Ge", 0.6108, 0.3638, 0.0418], ["Si", 0.8739, 0.1244, 0.0481], ["Ge", 0.6218, 0.8689, 0.0495], ["Si", 0.8779, 0.6287, 0.0423], ["Si", 0.9652, 0.2304, 0.9915], ["Ge", 0.2098, 0.0309, 0.0013], ["Si", 0.9573, 0.7728, 0.9913], ["Ge", 0.2782, 0.4934, 0.006], ["Si", 0.4977, 0.3194, 0.9747], ["Ge", 0.7561, 0.9878, 0.0053], ["Si", 0.4989, 0.7429, 0.0073], ["Ge", 0.7748, 0.4738, 0.9996], ["O", 0.8859, 0.3569, 0.7754], ["O", 0.1706, 0.2759, 0.48], ["O", 0.2997, 0.8323, 0.6505], ["O", 0.4791, 0.9896, 0.5696], ["Sn", 0.181, 0.3961, 0.8759], ["O", 0.6219, 0.1213, 0.4623], ["Al", 0.053, 0.9935, 0.7424], ["O", 0.0575, 0.7151, 0.6359], ["O", 0.3257, 0.7269, 0.5764], ["O", 0.7608, 0.525, 0.939], ["Sn", 0.3784, 0.6442, 0.8621], ["O", 0.3705, 0.5177, 0.8161], ["O", 0.7642, 0.4989, 0.553], ["O", 0.1538, 0.1619, 0.5755], ["O", 0.7836, 0.939, 0.6755], ["O", 0.7941, 0.2891, 0.8706], ["O", 0.3139, 0.7428, 0.4889], ["O", 0.5946, 0.6596, 0.9792], ["O", 0.1304, 0.6427, 0.7676], ["Al", 0.4805, 0.6356, 0.7393], ["O", 0.84, 0.8678, 0.8086], ["O", 0.4683, 0.7435, 0.9051], ["O", 0.439, 0.9591, 0.4829], ["O", 0.427, 0.2913, 0.7788], ["O", 0.4169, 0.1978, 0.966], ["O", 0.5637, 0.1967, 0.869], ["O", 0.8562, 0.8772, 0.978], ["O", 0.672, 0.065, 0.9648], ["Sn", 0.3413, 0.1446, 0.9078], ["O", 0.7048, 0.098, 0.7932], ["Sn", 0.0211, 0.4036, 0.6751], ["O", 0.3365, 0.5479, 0.6395], ["Al", 0.6649, 0.8052, 0.6815], ["O", 0.106, 0.9164, 0.7903], ["O", 0.1407, 0.3907, 0.8148], ["Sn", 0.7609, 0.0218, 0.7349], ["O", 0.8114, 0.8191, 0.5988], ["O", 0.6636, 0.8623, 0.7383], ["O", 0.7817, 0.6903, 0.6728], ["O", 0.2057, 0.0588, 0.8698], ["O", 0.4166, 0.7737, 0.7501], ["Sn", 0.228, 0.4953, 0.773], ["O", 0.5283, 0.5245, 0.8763], ["O", 0.3772, 0.5161, 0.7313], ["O", 0.6167, 0.3192, 0.9431], ["O", 0.9224, 0.0884, 0.7542], ["O", 0.7548, 0.3884, 0.6356], ["Sn", 0.3151, 0.4097, 0.6774], ["O", 0.5687, 0.7832, 0.5471], ["Sn", 0.9247, 0.824, 0.6535], ["Sn", 0.0474, 0.1244, 0.9037], ["Sn", 0.0566, 0.2087, 0.5245], ["O", 0.783, 0.7246, 0.5059], ["O", 0.0819, 0.1228, 0.9784], ["Al", 0.3726, 0.8744, 0.9287], ["O", 0.9494, 0.2121, 0.66], ["O", 0.4471, 0.993, 0.8948], ["Sn", 0.7122, 0.1778, 0.9166], ["O", 0.0475, 0.9608, 0.6276], ["Sn", 0.5601, 0.3032, 0.7353], ["O", 0.275, 0.0065, 0.9491], ["Sn", 0.155, 0.8195, 0.594], ["Sn", 0.4277, 0.7039, 0.6311], ["Sn", 0.7693, 0.2146, 0.6463], ["Sn", 0.9992, 0.7549, 0.7805], ["Sn", 0.8544, 0.2065, 0.8084], ["O", 0.0091, 0.9476, 0.8982], ["O", 0.3695, 0.2006, 0.5206], ["Al", 0.1473, 0.6647, 0.9285], ["O", 0.7709, 0.2955, 0.4906], ["Sn", 0.8623, 0.8678, 0.8754], ["O", 0.3013, 0.095, 0.6353], ["Sn", 0.3998, 0.8448, 0.5314], ["Sn", 0.7612, 0.4886, 0.7787], ["Sn", 0.3452, 0.9799, 0.6892], ["Sn", 0.8569, 0.4522, 0.8893], ["Sn", 0.7008, 0.7596, 0.7925], ["O", 0.5522, 0.6644, 0.6876], ["O", 0.673, 0.4502, 0.7179], ["O", 0.1712, 0.2543, 0.9169], ["O", 0.1552, 0.055, 0.7042], ["O", 0.936, 0.2952, 0.5571], ["O", 0.6039, 0.6119, 0.778], ["O", 0.8432, 0.6549, 0.7668], ["O", 0.1253, 0.6214, 0.4606], ["O", 0.4053, 0.4354, 0.9715], ["O", 0.9601, 0.4631, 0.4912], ["O", 0.8903, 0.8797, 0.4624], ["Al", 0.873, 0.8413, 0.544], ["O", 0.027, 0.8118, 0.5476], ["O", 0.6745, 0.1095, 0.611], ["O", 0.2307, 0.5699, 0.8891], ["O", 0.1713, 0.4052, 0.7203], ["O", 0.4122, 0.8353, 0.9817], ["O", 0.5798, 0.5969, 0.6058], ["O", 0.5507, 0.5615, 0.4906], ["O", 0.7368, 0.7498, 0.8867], ["O", 0.7394, 0.019, 0.8775], ["O", 0.2011, 0.6015, 0.9753], ["O", 0.8885, 0.3641, 0.9849], ["Sn", 0.5727, 0.0272, 0.8424], ["O", 0.2305, 0.7986, 0.9098], ["Sn", 0.1154, 0.1293, 0.6426], ["O", 0.003, 0.7187, 0.945], ["Sn", 0.6553, 0.9404, 0.5851], ["O", 0.0265, 0.465, 0.9026], ["O", 0.5668, 0.8402, 0.8249], ["O", 0.4391, 0.0217, 0.7991], ["O", 0.9785, 0.8554, 0.7225], ["O", 0.3127, 0.7961, 0.8304], ["Sn", 0.3305, 0.0945, 0.5708], ["Al", 0.4217, 0.8655, 0.7945], ["Al", 0.8493, 0.3952, 0.5245], ["O", 0.5687, 0.849, 0.6376], ["O", 0.786, 0.5428, 0.8414], ["O", 0.171, 0.3137, 0.6468], ["O", 0.354, 0.3119, 0.8749], ["O", 0.4636, 0.3088, 0.6807], ["O", 0.019, 0.7588, 0.8488], ["O", 0.9916, 0.1573, 0.8434], ["Sn", 0.6231, 0.6394, 0.9162], ["O", 0.3824, 0.3912, 0.4688], ["O", 0.6445, 0.3545, 0.7966], ["Sn", 0.6471, 0.6219, 0.5412], ["O", 0.9021, 0.1822, 0.9408], ["Sn", 0.1592, 0.8857, 0.8549], ["O", 0.0243, 0.0588, 0.4925], ["Sn", 0.4929, 0.3602, 0.8357], ["Sn", 0.6818, 0.5396, 0.6577], ["O", 0.77, 0.9636, 0.5362], ["O", 0.6888, 0.1794, 0.7076], ["O", 0.2482, 0.9408, 0.5523]]}, "definitions": "The barrier for holes is the channel's valence edge less the insulator's, and that for electrons is the insulator's conduction edge less the channel's. By our own rule, the glass's valence edge passes over one filled level for every 20 anions, which in oxides usually puts it 0.2 to 0.7 eV under the highest, and with nitrogen can put it further. Its conduction edge passes over up to as many empty levels that are spread over fewer than ten atoms.", "notes_on_the_results": {"why_null": "Most of this design's stacks have no gap, so charge can cross their interfaces and pin the line-up. The mean barriers are left null, as are those of each stack with no gap."}, "run_times": ["r²SCAN and HSE06 on the channel's crystal in our DFT code (8 atoms): 120 s on 16 vCPUs (Intel Xeon).", "melt, quench and vibrations of the glass with PET-MAD, 6 runs (116 atoms): 1,803 to 2,078 s each on 4 vCPUs (AMD EPYC).", "r²SCAN relaxation of the glass in our DFT code, 6 runs (116 atoms): 131 to 1,586 s each on 16 vCPUs (AMD EPYC, Intel Xeon).", "levels of the glass in our DFT code, once with HSE06 and twice with dielectric-dependent PBE0, 6 runs (116 atoms): 427 to 1,094 s each on 16 vCPUs (AMD EPYC, Intel Xeon).", "melt and quench of the insulator on the channel with PET-MAD, 10 runs (220 atoms): 966 to 1,546 s each on 16 vCPUs (AMD EPYC).", "r²SCAN relaxation of the stack in our DFT code, 10 runs (220 atoms): 226 to 563 s each on 16 vCPUs (AMD EPYC, Intel Xeon)."]}